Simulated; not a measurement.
{"formula": "Ta6NbRu5", "space_group": "Immm", "property": "Bader charges", "method": {"name": "r²SCAN, with Bader's analysis of the density", "program": "our DFT code", "known_error": "In our tests on over 100 crystals, our DFT code's and VASP's mean charges of an element differed by 0.01 e in the median, and by about 0.3 e at most, in perchlorates, where our DFT code's match a calculation with all the electrons."}, "notes": ["Sites are numbered by element in the order of the structure's list, and are given only where an element's atoms differ by 0.05 e or more.", "A Bader charge is not an oxidation state: in a salt it's usually smaller, and in an alloy it also counts how the atoms share the space.", "Our own script averages the atoms' charges, and gives any maximum of the density on a bond between two like atoms of a non-metal or metalloid to those atoms.", "Electrons between the atoms, as in an electride, count as an atom's unless the density has a maximum there.", "The values leave out spin–orbit coupling."], "structure": {"cell": {"a": 4.44, "b": 6.455, "c": 13.372}, "sites": [["Ta", "4g", 0, 0.2489, 0], ["Ta", "8l", 0, 0.2521, 0.3338], ["Nb", "2b", 0, 0.5, 0.5], ["Ru", "2c", 0.5, 0.5, 0], ["Ru", "4i", 0, 0, 0.1733], ["Ru", "4j", 0.5, 0, 0.3357]], "relaxed_in": "r²SCAN", "starting_structure": "a calculated one from the Alexandria database"}, "values": {"mean_charges_e": {"Ta": 1.03, "Nb": 0.06, "Ru": -1.25}, "charges_of_unlike_sites_e": {"Ta1": 0.94, "Ta2": 1.08, "Ru1": -1.27, "Ru2": -1.3, "Ru3": -1.2}, "mean_basin_volumes_Å3": {"Ta": 14.1, "Nb": 15.3, "Ru": 18.4}}, "ground_state": {"method": "r²SCAN", "program": "our DFT code", "energy_above_hull_meV_per_atom": 25, "magnetic_order": "none"}, "run_times": {"this_property": ["Our DFT code, r²SCAN single point with Bader charges (12 atoms, 480 k-points): 20 s on 16 vCPUs (AMD EPYC)."]}}